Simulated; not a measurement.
{"reaction": "SiCl3(OSiH3) → SiCl3 + OSiH3", "what": "Loss of OSiH3 from trichloro(siloxy)silane as a radical, in the gas", "ligands": {"OSiH3": "siloxo"}, "about": "Each species is calculated as one uncharged molecule in vacuum, in its lowest form found, whatever its form in a real solid, liquid or vapour. Molecules are chosen to fill series, and some have never been made.", "series": ["Loss of OSiH3 from MCl3(OSiH3) as a radical, in the gas", "Loss of X from SiCl3X as a radical, in the gas", "Loss of OSiH3 from Si(OSiH3)Z3 as a radical, in the gas"], "method": {"program": "The DFT code, in Gaussian basis sets, with all electrons and scalar relativity (X2C).", "structures": "Shapes, conformers and spins were searched with the learned potential OrbMol-v2. The lowest few of each spin were then relaxed in PBE0-D3(BJ), which also gave the harmonic vibrations. That used x2c-TZVPPall on C and H, and the energies' basis on other atoms.", "energies": "Single points on those structures, each with a search for lower electronic states, in x2c-TZVPPall (quadruple zeta from K on) with added diffuse functions, and with no counterpoise correction. Open shells are unrestricted, and so is a singlet where that lowers it. Each species has the spin that is lowest in ωB97M-V, which is the main method. ωB97M(2) is a double hybrid.", "CCSD(T)": "On restricted Hartree–Fock orbitals, in x2c-TZVPPall, plus MP2's change on going to x2c-QZVPPall with added diffuse functions. Hf to Hg instead have cc-pwCVTZ-PP and cc-pwCVQZ-PP, with core potentials. The valence is correlated, with any shells just under it, and the rest is frozen. It isn't extrapolated to a complete basis.", "thermal_terms": "An ideal gas at 1 bar, of rigid rotors with PBE0-D3(BJ)'s unscaled harmonic vibrations. The entropy of modes under about 100 cm⁻¹ is damped by Grimme's formula. Only one conformer counts, so entropies and free energies of floppy molecules are rough. All the methods share these terms, and the spin–orbit shift.", "charges_and_bond_orders": "Intrinsic charges and spin populations come from the DFT code's own form of intrinsic atomic orbitals, and bond orders are Wiberg–Mayer indices in similar orbitals.", "spin_orbit_coupling": "Only degenerate radicals' first-order lowering is counted, from their PBE0 orbitals, or for a free atom from the DFT code's built-in PBE atom."}, "check_against_measurements": "This reaction counts as unchecked, as the check had too few cases like it. On 36 measured main-group bond enthalpies (nearly all to H, halogens or alkyls, and none of them to Ga or In), ωB97M-V is off by a mean of 10 kJ/mol (3.1%), and passes the marks that were set beforehand.", "check_of_the_search": "Of 139 random reactions that were searched again, with 2.5 times the effort and other random starts, 0 of 263 species and 2 of 32 saddles came out over 4 kJ/mol lower. The largest fall in a barrier was 41 kJ/mol (13%). The reaction enthalpies moved by a mean of 0.1 kJ/mol (0.04%). That leaves out 1 whose repeat hadn't ended.", "products_less_reactants": {"enthalpy_at_298_K_kJ_per_mol": {"ωB97M-V": 561.6, "PBE0-D3(BJ)": 532.0, "r²SCAN-D4": 525.5, "ωB97M(2)": 566.3, "CCSD(T)": 569.4}, "agreement": "The 5 values agree on its sign. They span 44 kJ/mol, or 8% of ωB97M-V's.", "its_parts_kJ_per_mol": {"ωB97M-V electronic energy": 574.3, "spin–orbit shift": -0.7, "PBE0-D3(BJ) zero-point energy": -13.5, "heating to 298 K": 1.6}, "PBE0-D3(BJ)_entropy_at_298_K_J_per_mol_K": 167, "ωB97M-V_Gibbs_energy_at_1_bar_kJ_per_mol": {"298 K": 512, "500 K": 475, "700 K": 439}, "D3(BJ)_dispersion's_part_of_PBE0's_value_kJ_per_mol": 10.4}, "the_broken_bond_in_PBE0-D3(BJ)": {"ligand": "OSiH3", "distances_Å": {"Si–O": 1.598}, "bond_order": 0.8, "relaxed_force_constant_N_per_m": 537, "ligand's_intrinsic_charge_e": -0.43, "ligand's_Bader_charge_e": -0.81, "electronic_energy_to_part_the_unrelaxed_fragments_kJ_per_mol": 547, "their_relaxation_afterwards_kJ_per_mol": {"the rest": -1, "the ligand": -3}}, "ceilings_on_the_rate": {"method": "A rough ceiling, as no path was searched: the equilibrium constant, times the rate at which the two products would rejoin if every collision of hard spheres 5 Å across did so, and at most kT/h. A barrier to rejoining, a change of spin or the need to line up makes the real rate lower, perhaps by powers of ten. It's the forward rate alone, in the high-pressure limit, so a small molecule at a reactor's pressure can be far slower, and a surface far faster. The rates aren't checked against measurements, and an error of 10 kJ/mol changes one 8-fold at 300 °C. The methods share their entropies, whose error can be tenfold too, and isn't in the spread.", "200 °C": {"log10_of_the_rate_per_s": {"ωB97M-V": -43.2, "PBE0-D3(BJ)": -39.9, "r²SCAN-D4": -39.2, "ωB97M(2)": -43.7, "CCSD(T)": -44.1}, "spread_across_methods_in_powers_of_ten": 4.8, "in_ωB97M-V": {"set_by": "the products' parting", "ΔH_kJ_per_mol": 561, "log10_of_the_prefactor_of_exp(−ΔH/RT)_per_s": 18.7}}, "300 °C": {"log10_of_the_rate_per_s": {"ωB97M-V": -32.3, "PBE0-D3(BJ)": -29.6, "r²SCAN-D4": -29.1, "ωB97M(2)": -32.8, "CCSD(T)": -33.1}, "spread_across_methods_in_powers_of_ten": 4.0, "in_ωB97M-V": {"set_by": "the products' parting", "ΔH_kJ_per_mol": 560, "log10_of_the_prefactor_of_exp(−ΔH/RT)_per_s": 18.7}}, "400 °C": {"log10_of_the_rate_per_s": {"ωB97M-V": -24.7, "PBE0-D3(BJ)": -22.4, "r²SCAN-D4": -21.9, "ωB97M(2)": -25.1, "CCSD(T)": -25.3}, "spread_across_methods_in_powers_of_ten": 3.4, "in_ωB97M-V": {"set_by": "the products' parting", "ΔH_kJ_per_mol": 559, "log10_of_the_prefactor_of_exp(−ΔH/RT)_per_s": 18.6}}}, "species": [{"species": "SiCl3(OSiH3)", "name": "trichloro(siloxy)silane", "formula": "H3Cl3OSi2", "spin": "singlet", "starts_relaxed": {"by the learned potential": 16, "by DFT, until clearly higher": 2}, "in_PBE0-D3(BJ)": {"bonds_to_the_centre": [{"ligand": "Cl", "count": 3, "distances_Å": {"Si–Cl": 2.029}, "bond_order": 0.89, "relaxed_force_constant_N_per_m": 296, "ligand's_intrinsic_charge_e": -0.3}, {"ligand": "OSiH3", "count": 1, "distances_Å": {"Si–O": 1.598}, "bond_order": 0.8, "relaxed_force_constant_N_per_m": 537, "ligand's_intrinsic_charge_e": -0.43}], "angles_degrees": {"Cl–Si–Cl": [109], "Cl–Si–O": [109, 110]}, "centre's_charge_e": {"intrinsic": 1.33, "Bader": 3.07}, "dipole_moment_D": 1.46, "highest_filled_level_eV": -9.32, "orbital_gap_eV": 8.68, "zero_point_energy_kJ_per_mol": 94.1, "entropy_at_298_K_J_per_mol_K": 405, "strongest_harmonic_infrared_bands_[cm⁻¹,km/mol]": [[612, 177], [624, 181], [963, 418], [1138, 498], [2242, 158]], "atoms_Å": "Si 0.000 0.000 0.000; Cl 1.620 -0.366 -1.165; Cl -0.055 1.982 0.434; Cl 0.157 -1.059 1.715; Si -2.328 -0.149 -2.048; O -1.338 -0.436 -0.758; H -2.879 1.222 -1.941; H -3.413 -1.151 -1.995; H -1.550 -0.289 -3.301"}}, {"species": "SiCl3", "name": "silicon trichloride", "formula": "Cl3Si", "spin": "doublet", "⟨S²⟩_in_ωB97M-V": 0.752, "starts_relaxed": {"by the learned potential": 16, "by DFT, until clearly higher": 3}, "in_PBE0-D3(BJ)": {"bonds_to_the_centre": [{"ligand": "Cl", "count": 3, "distances_Å": {"Si–Cl": 2.043}, "bond_order": 0.97, "relaxed_force_constant_N_per_m": 277, "ligand's_intrinsic_charge_e": -0.28}], "angles_degrees": {"Cl–Si–Cl": [109]}, "centre's_charge_e": {"intrinsic": 0.83, "Bader": 2.2}, "centre's_intrinsic_spin_population": 0.73, "dipole_moment_D": 0.56, "highest_filled_level_eV": -7.11, "orbital_gap_eV": 3.62, "zero_point_energy_kJ_per_mol": 13.2, "entropy_at_298_K_J_per_mol_K": 320, "strongest_harmonic_infrared_bands_[cm⁻¹,km/mol]": [[162, 2], [237, 5], [470, 19], [586, 336]], "atoms_Å": "Si 0.000 0.000 0.000; Cl 1.492 -1.090 -0.872; Cl 0.584 1.951 0.158; Cl -0.384 -0.747 1.862"}}, {"species": "OSiH3", "name": "siloxyl radical", "formula": "H3OSi", "smiles": "[O][SiH3]", "spin": "doublet", "⟨S²⟩_in_ωB97M-V": 0.754}], "run_times": ["search over shapes, conformers and spins, with the learned potential OrbMol-v2, 3 runs (4 to 9 atoms): 11 to 29 s each on 4 vCPUs (AMD EPYC).", "PBE0-D3(BJ) relaxations and vibrations, in the DFT code, 3 runs (4 to 9 atoms): 57 to 245 s each on 4 vCPUs (AMD EPYC).", "single points in four functionals, with PBE0's charges and bond orders, in the DFT code, 3 runs (4 to 9 atoms): 15 to 53 s each on 4 vCPUs (AMD EPYC).", "CCSD(T) in a triple-zeta basis, and MP2 in a quadruple-zeta one, in the DFT code (9 atoms): 37 s on 16 vCPUs (AMD EPYC).", "CCSD(T) in a triple-zeta basis, and MP2 in a quadruple-zeta one, in the DFT code (4 atoms): 19 s on 8 vCPUs (AMD EPYC).", "CCSD(T) in a triple-zeta basis, and MP2 in a quadruple-zeta one, in the DFT code (5 atoms): 19 s on 4 vCPUs (AMD EPYC).", "PBE0-D3(BJ) single points of the two unrelaxed fragments, in the DFT code (4 atoms): 10 s on 4 vCPUs (AMD EPYC)."]}